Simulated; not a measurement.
{"material": "TaIr₃ on β-Ga₂O₃(100)", "family": "contacts to zinc oxide and gallium oxide", "design": {"semiconductor": "beta-Ga2O3", "face": "(100)", "contact": "TaIr3"}, "name": "TaIr₃ on β-Ga₂O₃(100)", "semiconductor": "beta-Ga2O3", "semiconductor_face": "(100)", "contact": "TaIr3", "contact_structure": "relaxed from COD 1538001", "contact_space_group": "Pm-3m", "spin": "none, so any magnetic order is left out", "terminating_element": null, "segregated_element": null, "method": "Periodic cells of alternating semiconductor and contact, each with two interfaces and its own orientation of the contact, which takes the strain. The learned potential PET-MAD chose each cell's endings and arrangement. The DFT code then relaxed all but the semiconductor's middle in r²SCAN (PAW, 480 eV). A barrier joins r²SCAN's Fermi level to the bulk's HSE06 band edges through the electrostatic potential in that middle. It and the interface energy are means of the cell's two interfaces. The interface energy is against the bulk semiconductor and the strained contact, whose strain energy is the learned potential's, at the chemical potentials given, which are in the middle of any range that is left free, and against the pure element for any added atoms. That with no reservoir has each cell at the potentials that favour it least, of those that the two crystals allow. A relaxation has settled once its forces are under 0.12 eV/Å and the next step promises under 0.03 eV, or once they are under 0.35 eV/Å and two steps have gained under 0.03 eV.", "check_against_measurements": {"summary": "This method failed its comparison with measurements on such contacts. Against published electron barriers of 28 contacts on ZnO and β-Ga₂O₃, it was 0.57 eV off (root mean square), and 0.28 eV too low on average. The difference between two contacts was 0.75 eV off, which is worse than the 0.25 eV of predicting none, as it makes barriers vary with the metal far more than measured ones do. Compounds and interface energies are unchecked. That comparison came before the search was made to favour stoichiometric faces, and a rerun of most of its cases was still worse than predicting none. The calculated gaps of ZnO and β-Ga₂O₃ are only 2.50 and 4.19 eV, against a measured 3.35 (as quoted in Allen's thesis, University of Canterbury, 2008) and 4.88 (as quoted by Mock et al., Physical Review B 96, 245205, 2017), so hole barriers are probably too low. So these values are this method's, and aren't known to be a real contact's.", "properties": {}}, "notes": ["every interface is clean and at 0 K; the search lets the outer 3 to 4 Å of each crystal mix, which for a reactive metal can take up most or all of the contact, as that may be only 11 Å thick", "the search is short and can miss the lowest arrangement, and the barriers have no image lowering or band bending", "the k-mesh is shifted to leave out the zone's centre, so states at a band's very edge aren't sampled; a negative barrier means that the Fermi level lies in the band, and its size is rough", "in choosing the cells, any more or less O than a stoichiometric face has was priced at whichever end of the semiconductor's range of chemical potentials favours it least"], "caution": "Some of these results are doubtful; see the notes after them.", "electron_barrier_eV": 0.61, "hole_barrier_eV": 3.57, "hse06_band_gap_eV": 4.19, "interface_energy_J_per_m2": 2.1, "interface_energy_with_no_reservoir_J_per_m2": 2.85, "values_are": "means over the cells", "cells_without_a_result": 0, "barrier_standard_error_eV": 0.32, "barrier_standard_error_is": "from the difference between a cell's two interfaces", "chemical_potentials_against_the_elements_eV": {"Ga": -2.61, "O": -1.74, "Ta": -1.5, "Ir": -0.5}, "cells": [{"contact_face": "(111)", "contact_strains_percent": [5.3, -4.5], "area_angstrom2": 52.9, "formula": "Ga53Ir36O80Ta15", "electron_barrier_eV": 0.25, "hole_barrier_eV": 3.94, "interface_energy_J_per_m2": 2.01, "rough_electron_barriers_at_the_semiconductors_upper_and_lower_faces_from_the_field_in_its_middle_eV": [0.01, 0.49], "k_mesh": [6, 4, 1], "largest_force_eV_per_angstrom": 0.092, "relaxation_settled": true, "thickest_mixed_layer_angstrom": 0.5, "contact_atoms": 51, "contact_atoms_over_3.6_angstrom_from_the_semiconductors": 32, "structure_from_the_learned_potential": {"lattice_angstrom": [[0.0, 5.808, 0.0], [-9.115, 0.0, 0.0], [0.022, 1.467, 42.137]], "species": ["Ta", "Ir", "Ir", "Ta", "Ir", "Ir", "Ir", "Ir", "Ir", "Ta", "Ir", "Ir", "Ir", "Ir", "Ir", "Ta", "Ga", "Ga", "Ta", "Ga", "Ta", "O", "O", "O", "O", "O", "O", "O", "O", "O", "O", "O", "Ga", "Ga", "Ga", "Ga", "Ga", "Ga", "O", "O", "O", "O", "O", "O", "Ga", "Ga", "Ga", "Ga", "Ga", "Ga", "O", "O", "O", "O", "O", "O", "O", "O", "O", "O", "O", "O", "Ga", "Ga", "Ga", "Ga", "Ga", "Ga", "O", "O", "O", "O", "O", "O", "Ga", "Ga", "Ga", "Ga", "Ga", "Ga", "O", "O", "O", "O", "O", "O", "O", "O", "O", "O", "O", "O", "Ga", "Ga", "Ga", "Ga", "Ga", "Ga", "O", "O", "O", "O", "O", "O", "Ga", "Ga", "Ga", "Ga", "Ga", "Ga", "O", "O", "O", "O", "O", "O", "O", "O", "O", "O", "O", "O", "Ga", "Ga", "Ga", "Ga", "Ga", "Ga", "O", "O", "O", "O", "O", "O", "Ga", "Ga", "Ga", "Ga", "O", "Ga", "O", "O", "Ga", "O", "O", "O", "O", "O", "Ta", "Ga", "O", "Ga", "Ta", "Ir", "Ir", "Ta", "Ir", "Ir", "Ir", "Ir", "Ir", "Ir", "Ir", "Ir", "Ta", "Ir", "Ta", "Ir", "Ir", "Ir", "Ir", "Ir", "Ta", "Ta", "Ir", "Ir", "Ir", "Ir", "Ir", "Ir", "Ta", "Ta", "Ir", "Ir"], "cartesian_positions_angstrom": [[-1.802, 5.306, -18.015], [-1.819, 2.67, -18.055], [-4.038, 1.142, -18.018], [-6.395, 2.49, -17.874], [-6.391, 5.493, -17.945], [-8.788, 1.11, -17.832], [-4.15, 3.983, -17.944], [-8.627, 3.993, -17.837], [-2.164, 1.13, -15.961], [-4.694, 5.568, -15.895], [-7.095, 1.108, -15.741], [-6.906, 4.047, -15.661], [-2.47, 4.024, -15.683], [-4.645, 2.489, -15.616], [-0.114, 5.403, -15.149], [-0.096, 2.596, -15.181], [-3.142, 1.444, -13.812], [-6.061, 1.528, -13.684], [-1.544, 4.447, -13.296], [-7.573, 4.762, -13.24], [-4.602, 4.314, -13.248], [-0.368, 2.833, -13.247], [-3.057, 3.004, -12.712], [-3.076, 5.657, -12.724], [-6.058, 3.054, -12.632], [-5.942, 5.717, -12.655], [-7.861, 4.385, -11.28], [-1.444, 4.272, -11.113], [-4.526, 4.181, -10.987], [-7.627, 1.686, -10.95], [-1.477, 1.639, -10.91], [-4.52, 1.579, -10.859], [-9.117, 2.88, -10.802], [-6.02, 2.745, -10.749], [-3.027, 2.785, -10.744], [-7.633, 0.033, -10.093], [-4.557, -0.049, -10.013], [-1.507, 0.018, -10.019], [-6.124, -0.007, -9.053], [-3.021, -0.005, -9.003], [-9.106, 0.021, -8.997], [-9.106, 2.968, -8.892], [-6.091, 2.95, -8.888], [-3.015, 2.938, -8.864], [-4.554, 2.934, -7.832], [-7.603, 2.942, -7.819], [-1.497, 2.939, -7.813], [-6.088, 5.751, -7.052], [-3.034, 5.745, -7.038], [-9.11, 5.748, -7.032], [-4.566, 4.554, -7.004], [-1.512, 4.545, -6.956], [-7.594, 4.543, -6.954], [-4.566, 1.335, -6.916], [-7.593, 1.341, -6.902], [-1.511, 1.338, -6.896], [-3.043, 0.156, -5.067], [0.003, 0.159, -5.058], [-6.072, 0.156, -5.068], [-3.038, 2.77, -4.931], [0.0, 2.77, -4.931], [-6.076, 2.77, -4.931], [-1.519, 1.561, -4.864], [-7.596, 1.561, -4.864], [-4.557, 1.561, -4.864], [-3.038, 4.38, -4.054], [0.0, 4.38, -4.054], [-6.076, 4.38, -4.054], [-1.519, 4.423, -3.02], [-7.596, 4.423, -3.02], [-4.557, 4.423, -3.02], [-1.519, 1.426, -2.931], [-7.596, 1.426, -2.931], [-4.557, 1.426, -2.931], [0.0, 1.469, -1.897], [-6.076, 1.469, -1.897], [-3.038, 1.469, -1.897], [-1.519, 4.288, -1.087], [-7.596, 4.288, -1.087], [-4.557, 4.288, -1.087], [0.0, 3.079, -1.02], [-6.076, 3.079, -1.02], [-3.038, 3.079, -1.02], [0.0, 5.69, -0.913], [-6.076, 5.69, -0.913], [-3.038, 5.69, -0.913], [-1.519, 4.504, 0.913], [-7.596, 4.504, 0.913], [-4.557, 4.504, 0.913], [-1.519, 1.308, 1.02], [-7.596, 1.308, 1.02], [-4.557, 1.308, 1.02], [0.0, 0.099, 1.087], [-6.076, 0.099, 1.087], [-3.038, 0.099, 1.087], [-1.519, 2.918, 1.897], [-7.596, 2.918, 1.897], [-4.557, 2.918, 1.897], [0.0, 2.961, 2.931], [-6.076, 2.961, 2.931], [-3.038, 2.961, 2.931], [0.0, 5.772, 3.02], [-6.076, 5.772, 3.02], [-3.038, 5.772, 3.02], [-7.596, 0.006, 4.054], [-4.557, 0.006, 4.054], [-1.519, 0.006, 4.054], [0.0, 2.826, 4.864], [-6.076, 2.826, 4.864], [-3.038, 2.826, 4.864], [-7.596, 1.616, 4.931], [-4.557, 1.616, 4.931], [-1.519, 1.616, 4.931], [-7.569, 4.236, 5.08], [-4.569, 4.238, 5.088], [-1.532, 4.238, 5.081], [-9.096, 3.055, 6.878], [-3.074, 3.056, 6.929], [-6.059, 3.027, 6.968], [-9.098, 5.668, 6.989], [-3.067, 5.642, 7.062], [-6.071, 5.653, 7.088], [-1.512, 4.467, 7.021], [-7.597, 4.447, 7.032], [-4.575, 4.432, 7.056], [-9.043, 1.475, 7.828], [-3.071, 1.47, 7.855], [-6.073, 1.454, 7.959], [-1.494, 1.526, 8.815], [-1.49, 4.349, 8.961], [-7.659, 4.298, 8.986], [-7.599, 1.47, 9.011], [-4.537, 1.413, 9.053], [-4.583, 4.34, 9.117], [-2.985, 4.396, 9.984], [-0.018, 4.53, 10.029], [-6.169, 4.263, 10.02], [-1.431, 1.616, 10.658], [-0.05, 0.349, 10.908], [-4.528, 1.842, 10.913], [-2.912, 2.79, 10.931], [-6.18, 2.692, 11.004], [-7.576, 1.386, 11.019], [-2.634, 0.055, 11.109], [-0.147, 3.051, 11.238], [-6.471, 5.558, 11.283], [-4.542, 1.139, 12.591], [-7.742, 1.224, 12.962], [-3.143, -0.04, 13.056], [-6.772, 5.152, 13.115], [-3.913, 4.118, 13.223], [-0.453, 3.664, 13.14], [-8.142, 1.185, 14.798], [-8.079, 4.09, 15.034], [-1.332, 5.449, 15.016], [-3.604, 3.832, 15.25], [-1.263, 2.535, 15.172], [-5.812, 5.502, 15.352], [-3.558, 1.15, 15.33], [-5.931, 2.572, 15.426], [-1.94, 4.006, 17.399], [-8.724, 2.585, 17.353], [-8.794, 5.487, 17.391], [-4.19, 5.454, 17.481], [-1.916, 1.131, 17.372], [-6.49, 1.073, 17.548], [-6.52, 4.112, 17.481], [-4.259, 2.599, 17.55], [-2.669, 2.579, 19.692], [-7.269, 5.482, 19.756], [-0.372, 1.169, 19.656], [-4.944, 4.057, 19.724], [-0.362, 3.956, 19.631], [-4.949, 1.049, 19.729], [-2.614, 5.475, 19.673], [-7.204, 2.573, 19.724], [-1.029, 5.485, 21.873], [-5.629, 2.57, 21.945], [-7.932, 3.98, 22.022], [-3.362, 1.099, 21.925], [-7.952, 1.208, 22.002], [-3.352, 4.099, 21.901], [-1.114, 2.584, 21.925], [-5.682, 5.475, 21.964]]}, "structure_relaxed_in_r2scan": {"lattice_angstrom": [[0.0, 5.808, 0.0], [-9.115, 0.0, 0.0], [0.04, 1.387, 42.093]], "species": ["Ta", "Ir", "Ir", "Ta", "Ir", "Ir", "Ir", "Ir", "Ir", "Ta", "Ir", "Ir", "Ir", "Ir", "Ir", "Ta", "Ga", "Ga", "Ta", "Ga", "Ta", "O", "O", "O", "O", "O", "O", "O", "O", "O", "O", "O", "Ga", "Ga", "Ga", "Ga", "Ga", "Ga", "O", "O", "O", "O", "O", "O", "Ga", "Ga", "Ga", "Ga", "Ga", "Ga", "O", "O", "O", "O", "O", "O", "O", "O", "O", "O", "O", "O", "Ga", "Ga", "Ga", "Ga", "Ga", "Ga", "O", "O", "O", "O", "O", "O", "Ga", "Ga", "Ga", "Ga", "Ga", "Ga", "O", "O", "O", "O", "O", "O", "O", "O", "O", "O", "O", "O", "Ga", "Ga", "Ga", "Ga", "Ga", "Ga", "O", "O", "O", "O", "O", "O", "Ga", "Ga", "Ga", "Ga", "Ga", "Ga", "O", "O", "O", "O", "O", "O", "O", "O", "O", "O", "O", "O", "Ga", "Ga", "Ga", "Ga", "Ga", "Ga", "O", "O", "O", "O", "O", "O", "Ga", "Ga", "Ga", "Ga", "O", "Ga", "O", "O", "Ga", "O", "O", "O", "O", "O", "Ta", "Ga", "O", "Ga", "Ta", "Ir", "Ir", "Ta", "Ir", "Ir", "Ir", "Ir", "Ir", "Ir", "Ir", "Ir", "Ta", "Ir", "Ta", "Ir", "Ir", "Ir", "Ir", "Ir", "Ta", "Ta", "Ir", "Ir", "Ir", "Ir", "Ir", "Ir", "Ta", "Ta", "Ir", "Ir"], "cartesian_positions_angstrom": [[-1.825, 5.401, -17.954], [-1.835, 2.72, -18.046], [-4.073, 1.192, -17.963], [-6.405, 2.581, -17.799], [-6.402, 5.546, -17.914], [-8.8, 1.179, -17.777], [-4.149, 4.034, -17.92], [-8.662, 4.031, -17.753], [-2.172, 1.222, -15.913], [-4.702, 5.594, -15.82], [-7.106, 1.165, -15.721], [-6.934, 4.1, -15.625], [-2.48, 4.076, -15.644], [-4.653, 2.551, -15.58], [-0.137, 5.448, -15.189], [-0.074, 2.612, -15.099], [-3.166, 1.449, -13.772], [-6.049, 1.514, -13.668], [-1.528, 4.536, -13.321], [-7.596, 4.824, -13.271], [-4.617, 4.317, -13.243], [-0.343, 2.925, -13.169], [-3.067, 3.018, -12.692], [-3.09, 5.661, -12.693], [-6.007, 3.018, -12.598], [-5.966, 5.723, -12.608], [-7.845, 4.382, -11.231], [-1.471, 4.265, -11.043], [-4.537, 4.185, -10.904], [-7.625, 1.704, -10.887], [-1.478, 1.643, -10.87], [-4.508, 1.604, -10.783], [-9.123, 2.898, -10.842], [-6.016, 2.773, -10.733], [-3.013, 2.832, -10.746], [-7.633, 0.038, -10.082], [-4.558, -0.031, -9.992], [-1.51, 0.022, -10.002], [-6.127, 0.002, -9.007], [-3.02, 0.001, -8.956], [-9.106, 0.027, -8.962], [-9.106, 2.973, -8.879], [-6.09, 2.951, -8.85], [-3.011, 2.937, -8.833], [-4.549, 2.94, -7.831], [-7.61, 2.947, -7.821], [-1.491, 2.945, -7.816], [-6.089, 5.749, -7.052], [-3.032, 5.742, -7.032], [-9.111, 5.748, -7.032], [-4.566, 4.549, -6.956], [-1.509, 4.54, -6.914], [-7.597, 4.54, -6.917], [-4.564, 1.341, -6.881], [-7.598, 1.346, -6.868], [-1.508, 1.344, -6.862], [-3.043, 0.164, -5.035], [0.002, 0.168, -5.026], [-6.074, 0.164, -5.035], [-3.038, 2.77, -4.931], [0.0, 2.77, -4.931], [-6.076, 2.77, -4.931], [-1.519, 1.561, -4.864], [-7.596, 1.561, -4.864], [-4.557, 1.561, -4.864], [-3.038, 4.38, -4.054], [0.0, 4.38, -4.054], [-6.076, 4.38, -4.054], [-1.519, 4.423, -3.02], [-7.596, 4.423, -3.02], [-4.557, 4.423, -3.02], [-1.519, 1.426, -2.931], [-7.596, 1.426, -2.931], [-4.557, 1.426, -2.931], [0.0, 1.469, -1.897], [-6.076, 1.469, -1.897], [-3.038, 1.469, -1.897], [-1.519, 4.288, -1.087], [-7.596, 4.288, -1.087], [-4.557, 4.288, -1.087], [0.0, 3.079, -1.02], [-6.076, 3.079, -1.02], [-3.038, 3.079, -1.02], [0.0, 5.69, -0.913], [-6.076, 5.69, -0.913], [-3.038, 5.69, -0.913], [-1.519, 4.504, 0.913], [-7.596, 4.504, 0.913], [-4.557, 4.504, 0.913], [-1.519, 1.308, 1.02], [-7.596, 1.308, 1.02], [-4.557, 1.308, 1.02], [0.0, 0.099, 1.087], [-6.076, 0.099, 1.087], [-3.038, 0.099, 1.087], [-1.519, 2.918, 1.897], [-7.596, 2.918, 1.897], [-4.557, 2.918, 1.897], [0.0, 2.961, 2.931], [-6.076, 2.961, 2.931], [-3.038, 2.961, 2.931], [0.0, 5.772, 3.02], [-6.076, 5.772, 3.02], [-3.038, 5.772, 3.02], [-7.596, 0.006, 4.054], [-4.557, 0.006, 4.054], [-1.519, 0.006, 4.054], [0.0, 2.826, 4.864], [-6.076, 2.826, 4.864], [-3.038, 2.826, 4.864], [-7.596, 1.616, 4.931], [-4.557, 1.616, 4.931], [-1.519, 1.616, 4.931], [-7.572, 4.223, 5.034], [-4.569, 4.227, 5.04], [-1.53, 4.226, 5.039], [-9.095, 3.052, 6.841], [-3.073, 3.057, 6.878], [-6.057, 3.026, 6.909], [-9.096, 5.661, 6.904], [-3.067, 5.647, 6.977], [-6.064, 5.664, 6.996], [-1.511, 4.467, 7.015], [-7.586, 4.45, 7.021], [-4.575, 4.438, 7.059], [-9.042, 1.452, 7.796], [-3.078, 1.46, 7.822], [-6.075, 1.444, 7.937], [-1.5, 1.514, 8.738], [-1.497, 4.378, 8.924], [-7.617, 4.309, 8.935], [-7.601, 1.435, 8.94], [-4.536, 1.436, 8.983], [-4.586, 4.378, 9.078], [-2.987, 4.436, 9.987], [0.006, 4.442, 9.993], [-6.158, 4.238, 10.04], [-1.427, 1.588, 10.592], [-0.077, 0.265, 10.835], [-4.481, 1.77, 10.908], [-2.902, 2.806, 10.843], [-6.157, 2.618, 10.922], [-7.654, 1.408, 11.031], [-2.766, 0.17, 11.02], [-0.02, 2.869, 11.018], [-6.504, 5.523, 11.302], [-4.485, 1.235, 12.64], [-7.83, 1.168, 12.971], [-3.036, 0.098, 13.138], [-6.834, 5.137, 13.148], [-3.818, 4.248, 13.228], [-0.65, 3.805, 13.253], [-8.198, 1.225, 14.81], [-8.145, 3.995, 15.103], [-1.329, 5.452, 15.134], [-3.688, 3.951, 15.237], [-1.361, 2.504, 15.219], [-5.957, 5.48, 15.415], [-3.667, 1.112, 15.354], [-5.919, 2.563, 15.395], [-1.981, 4.016, 17.439], [-8.83, 2.516, 17.41], [-8.79, 5.505, 17.412], [-4.27, 5.399, 17.492], [-1.992, 1.059, 17.383], [-6.526, 1.133, 17.591], [-6.582, 3.971, 17.48], [-4.273, 2.605, 17.558], [-2.674, 2.546, 19.694], [-7.258, 5.467, 19.762], [-0.402, 1.114, 19.67], [-4.972, 4.017, 19.733], [-0.394, 4.013, 19.643], [-4.98, 1.1, 19.738], [-2.677, 5.486, 19.687], [-7.257, 2.564, 19.771], [-1.081, 5.486, 21.891], [-5.67, 2.573, 21.962], [-7.953, 4.005, 22.022], [-3.384, 1.104, 21.933], [-7.958, 1.117, 22.025], [-3.353, 4.026, 21.923], [-1.101, 2.541, 21.916], [-5.672, 5.442, 21.962]]}}, {"contact_face": "(100)", "contact_strains_percent": [-1.4, -5.8], "area_angstrom2": 70.6, "formula": "Ga72Ir45O109Ta19", "electron_barrier_eV": 0.48, "hole_barrier_eV": 3.71, "interface_energy_J_per_m2": 2.09, "rough_electron_barriers_at_the_semiconductors_upper_and_lower_faces_from_the_field_in_its_middle_eV": [-0.39, 1.34], "k_mesh": [4, 4, 1], "largest_force_eV_per_angstrom": 0.109, "relaxation_settled": true, "thickest_mixed_layer_angstrom": 1.1, "contact_atoms": 64, "contact_atoms_over_3.6_angstrom_from_the_semiconductors": 37, "structure_from_the_learned_potential": {"lattice_angstrom": [[6.077, 5.808, 0.0], [-6.077, 5.808, 0.0], [-4.329, 1.11, 41.418]], "species": ["Ir", "Ir", "Ir", "Ir", "Ir", "Ir", "Ir", "Ir", "Ir", "Ir", "Ga", "Ir", "Ga", "Ta", "Ta", "Ga", "Ta", "Ta", "O", "O", "O", "O", "O", "O", "Ga", "O", "O", "O", "O", "O", "O", "O", "Ga", "O", "Ga", "Ga", "Ga", "O", "Ga", "Ga", "Ga", "Ga", "O", "O", "O", "O", "O", "O", "O", "O", "Ga", "Ga", "Ga", "Ga", "Ga", "Ga", "Ga", "Ga", "O", "O", "O", "O", "O", "O", "O", "O", "O", "O", "O", "O", "O", "O", "O", "O", "Ga", "Ga", "Ga", "Ga", "Ga", "Ga", "Ga", "Ga", "O", "O", "O", "O", "O", "O", "O", "O", "Ga", "Ga", "Ga", "Ga", "Ga", "Ga", "Ga", "Ga", "O", "O", "O", "O", "O", "O", "O", "O", "O", "O", "O", "O", "O", "O", "O", "O", "Ga", "Ga", "Ga", "Ga", "Ga", "Ga", "Ga", "Ga", "O", "O", "O", "O", "O", "O", "O", "O", "Ga", "Ga", "Ga", "Ga", "Ga", "Ga", "Ga", "Ga", "O", "O", "O", "O", "O", "O", "O", "O", "O", "O", "O", "O", "O", "O", "O", "O", "Ga", "Ga", "Ga", "Ga", "Ga", "Ga", "Ga", "Ga", "O", "O", "O", "O", "O", "O", "O", "O", "Ga", "Ga", "Ga", "Ga", "Ga", "Ga", "O", "Ga", "Ga", "O", "O", "O", "O", "O", "O", "O", "O", "O", "O", "Ga", "O", "Ga", "Ga", "Ga", "O", "O", "Ta", "Ta", "Ta", "Ta", "Ta", "Ir", "Ir", "Ir", "Ir", "Ir", "Ir", "Ir", "Ir", "Ir", "Ir", "Ir", "Ir", "Ir", "Ir", "Ir", "Ir", "Ir", "Ir", "Ir", "Ta", "Ta", "Ta", "Ta", "Ta", "Ir", "Ir", "Ir", "Ir", "Ir", "Ir", "Ir", "Ir", "Ir", "Ir", "Ir", "Ir", "Ir", "Ir", "Ir", "Ta", "Ta", "Ta", "Ta", "Ta"], "cartesian_positions_angstrom": [[-2.088, 5.883, -16.452], [1.618, 4.738, -16.364], [-4.538, 4.731, -16.364], [-3.262, 8.245, -16.334], [4.03, 5.951, -16.276], [0.366, 7.135, -16.241], [0.402, 1.307, -16.179], [2.891, 8.272, -16.196], [-0.811, 3.6, -16.195], [-0.901, 9.501, -15.815], [-1.632, 7.337, -14.568], [-2.711, 4.45, -14.414], [1.826, 6.202, -14.411], [1.156, 8.883, -14.297], [1.321, 3.303, -14.176], [-4.621, 6.096, -14.124], [-1.57, 1.745, -13.89], [4.581, 4.436, -13.397], [0.805, 5.051, -13.278], [3.334, 6.053, -13.221], [5.757, 6.0, -13.193], [2.965, 3.283, -13.114], [2.976, 8.628, -12.995], [-0.176, 2.786, -12.954], [-1.004, 4.966, -12.83], [-0.05, 8.982, -12.778], [4.484, 4.327, -11.161], [-1.305, 4.443, -11.056], [1.547, 1.571, -11.006], [-1.543, 7.492, -10.988], [1.46, 7.352, -10.981], [-1.546, 1.725, -10.988], [2.924, 8.613, -10.867], [1.553, 9.966, -10.906], [3.0, 2.885, -10.78], [0.027, 8.68, -10.806], [0.056, 2.842, -10.77], [1.522, 4.113, -10.829], [4.541, 5.882, -10.085], [-4.547, 5.785, -10.049], [1.515, 5.766, -10.02], [-1.503, 5.952, -9.934], [-0.022, 0.039, -9.051], [3.056, 5.853, -9.017], [-3.041, 5.85, -8.985], [0.019, 5.889, -8.949], [-3.028, 2.911, -8.926], [-0.028, 8.732, -8.897], [-3.014, 8.698, -8.864], [-0.015, 2.885, -8.866], [1.521, 8.736, -7.878], [1.523, 2.93, -7.842], [-1.538, 2.929, -7.837], [-1.513, 8.747, -7.802], [-0.003, 11.563, -7.061], [3.042, 5.757, -7.048], [-3.046, 5.74, -7.03], [0.005, 5.741, -7.018], [-4.567, 4.539, -7.01], [1.529, 4.542, -6.984], [-1.525, 4.538, -6.971], [4.561, 4.551, -6.96], [1.529, 7.161, -6.888], [-4.562, 7.145, -6.888], [4.552, 7.147, -6.884], [-1.518, 7.146, -6.87], [-3.042, 5.961, -5.054], [0.004, 0.155, -5.058], [0.005, 5.962, -5.051], [3.034, 5.964, -5.054], [-3.038, 8.578, -4.931], [0.0, 2.77, -4.931], [0.0, 8.578, -4.931], [3.038, 8.578, -4.931], [-1.519, 7.369, -4.864], [1.519, 1.561, -4.864], [1.519, 7.369, -4.864], [-1.519, 1.561, -4.864], [-3.038, 4.38, -4.054], [0.0, 10.188, -4.054], [0.0, 4.38, -4.054], [3.038, 4.38, -4.054], [-1.519, 4.423, -3.02], [-4.557, 4.423, -3.02], [1.519, 4.423, -3.02], [4.557, 4.423, -3.02], [-1.519, 7.234, -2.931], [-4.557, 7.234, -2.931], [1.519, 7.234, -2.931], [4.557, 7.234, -2.931], [0.0, 7.276, -1.897], [-3.038, 7.276, -1.897], [3.038, 7.276, -1.897], [0.0, 1.469, -1.897], [-1.519, 4.288, -1.087], [1.519, 10.096, -1.087], [1.519, 4.288, -1.087], [-1.519, 10.096, -1.087], [0.0, 3.079, -1.02], [-3.038, 3.079, -1.02], [3.038, 3.079, -1.02], [0.0, 8.886, -1.02], [0.0, 5.69, -0.913], [-3.038, 5.69, -0.913], [3.038, 5.69, -0.913], [0.0, 11.498, -0.913], [-1.519, 4.504, 0.913], [-4.557, 4.504, 0.913], [1.519, 4.504, 0.913], [4.557, 4.504, 0.913], [-1.519, 7.116, 1.02], [-4.557, 7.116, 1.02], [1.519, 7.116, 1.02], [4.557, 7.116, 1.02], [0.0, 5.907, 1.087], [-3.038, 5.907, 1.087], [3.038, 5.907, 1.087], [0.0, 0.099, 1.087], [-1.519, 2.918, 1.897], [1.519, 8.726, 1.897], [1.519, 2.918, 1.897], [-1.519, 8.726, 1.897], [0.0, 2.961, 2.931], [-3.038, 2.961, 2.931], [3.038, 2.961, 2.931], [0.0, 8.769, 2.931], [0.0, 5.772, 3.02], [-3.038, 5.772, 3.02], [3.038, 5.772, 3.02], [0.0, 11.58, 3.02], [1.519, 5.814, 4.054], [-1.519, 5.814, 4.054], [4.557, 5.814, 4.054], [-4.557, 5.814, 4.054], [0.0, 2.826, 4.864], [3.038, 8.634, 4.864], [-3.038, 8.634, 4.864], [0.0, 8.634, 4.864], [1.519, 1.616, 4.931], [-1.519, 1.616, 4.931], [-1.519, 7.424, 4.931], [1.519, 7.424, 4.931], [1.518, 4.236, 5.087], [-1.515, 4.238, 5.084], [-1.524, 10.046, 5.089], [1.522, 10.05, 5.086], [-0.008, 8.871, 6.897], [-3.024, 3.044, 6.913], [3.024, 3.036, 6.916], [0.011, 3.022, 6.935], [0.016, 5.611, 7.043], [3.047, 5.637, 7.056], [-0.022, 11.468, 7.062], [-3.049, 5.627, 7.089], [-4.579, 4.451, 7.036], [-1.512, 4.423, 7.037], [1.534, 4.417, 7.062], [4.55, 4.438, 7.063], [0.008, 7.261, 7.785], [3.077, 7.266, 7.854], [-3.077, 7.271, 7.87], [-0.008, 1.458, 7.922], [1.524, 7.354, 8.848], [-1.51, 7.311, 8.845], [-4.569, 7.264, 9.007], [-1.525, 1.509, 9.009], [-1.488, 4.266, 9.016], [1.465, 10.152, 9.025], [1.565, 4.262, 9.07], [-1.548, 10.114, 9.076], [-3.042, 4.423, 9.924], [0.025, 4.332, 10.044], [-0.028, 10.022, 10.067], [3.038, 4.386, 10.146], [-1.444, 7.161, 10.71], [1.456, 7.205, 10.715], [0.026, 5.96, 10.9], [-4.55, 7.092, 10.907], [4.445, 7.314, 10.914], [-2.979, 5.959, 10.943], [2.97, 6.064, 10.968], [0.019, 8.465, 11.078], [0.072, 2.745, 11.083], [2.935, 8.726, 11.102], [5.978, 5.821, 11.115], [-2.869, 8.514, 11.142], [-1.254, 4.519, 12.824], [-1.527, 1.691, 12.874], [-4.647, 7.117, 12.885], [-2.952, 3.616, 12.887], [1.894, 4.169, 13.009], [0.099, 3.119, 13.019], [5.636, 5.744, 13.028], [-3.06, 8.431, 13.057], [-0.56, 6.873, 13.878], [2.177, 6.55, 14.276], [-1.206, 5.169, 14.753], [2.43, 4.592, 14.936], [0.828, 7.817, 14.971], [-4.542, 6.551, 15.049], [3.981, 7.46, 15.099], [-3.575, 4.049, 15.138], [-2.011, 7.914, 15.152], [5.163, 4.977, 15.195], [0.251, 3.061, 15.395], [-2.733, 5.896, 16.944], [-0.316, 1.158, 17.047], [2.167, 2.419, 17.076], [-0.322, 7.033, 17.131], [-1.594, 3.549, 17.134], [0.962, 4.795, 17.14], [3.383, 5.857, 17.191], [2.138, 8.153, 17.177], [0.911, 10.493, 17.195], [-1.514, 9.349, 17.297], [0.296, 2.967, 19.088], [5.166, 5.31, 19.187], [-2.152, 7.56, 19.164], [-3.336, 4.151, 19.149], [1.533, 6.456, 19.159], [3.956, 7.626, 19.166], [2.732, 4.108, 19.154], [-4.559, 6.447, 19.098], [0.279, 8.766, 19.148], [-0.915, 5.289, 19.157], [-0.296, 1.237, 21.139], [-1.528, 9.348, 21.143], [-2.732, 5.864, 21.169], [2.12, 8.197, 21.147], [0.904, 4.71, 21.133], [-1.512, 3.553, 21.148], [3.33, 5.867, 21.142], [2.12, 2.375, 21.137], [0.908, 10.522, 21.152], [-0.309, 7.035, 21.158], [0.34, 2.988, 23.132], [5.126, 5.262, 23.095], [-2.114, 7.649, 23.162], [-3.357, 4.11, 23.139], [1.502, 6.446, 23.172], [3.948, 7.626, 23.158], [2.712, 4.116, 23.176], [-4.563, 6.435, 23.212], [0.331, 8.784, 23.235], [-0.913, 5.288, 23.187]]}, "structure_relaxed_in_r2scan": {"lattice_angstrom": [[6.077, 5.808, 0.0], [-6.077, 5.808, 0.0], [-4.32, 1.215, 41.431]], "species": ["Ir", "Ir", "Ir", "Ir", "Ir", "Ir", "Ir", "Ir", "Ir", "Ir", "Ga", "Ir", "Ga", "Ta", "Ta", "Ga", "Ta", "Ta", "O", "O", "O", "O", "O", "O", "Ga", "O", "O", "O", "O", "O", "O", "O", "Ga", "O", "Ga", "Ga", "Ga", "O", "Ga", "Ga", "Ga", "Ga", "O", "O", "O", "O", "O", "O", "O", "O", "Ga", "Ga", "Ga", "Ga", "Ga", "Ga", "Ga", "Ga", "O", "O", "O", "O", "O", "O", "O", "O", "O", "O", "O", "O", "O", "O", "O", "O", "Ga", "Ga", "Ga", "Ga", "Ga", "Ga", "Ga", "Ga", "O", "O", "O", "O", "O", "O", "O", "O", "Ga", "Ga", "Ga", "Ga", "Ga", "Ga", "Ga", "Ga", "O", "O", "O", "O", "O", "O", "O", "O", "O", "O", "O", "O", "O", "O", "O", "O", "Ga", "Ga", "Ga", "Ga", "Ga", "Ga", "Ga", "Ga", "O", "O", "O", "O", "O", "O", "O", "O", "Ga", "Ga", "Ga", "Ga", "Ga", "Ga", "Ga", "Ga", "O", "O", "O", "O", "O", "O", "O", "O", "O", "O", "O", "O", "O", "O", "O", "O", "Ga", "Ga", "Ga", "Ga", "Ga", "Ga", "Ga", "Ga", "O", "O", "O", "O", "O", "O", "O", "O", "Ga", "Ga", "Ga", "Ga", "Ga", "Ga", "O", "Ga", "Ga", "O", "O", "O", "O", "O", "O", "O", "O", "O", "O", "Ga", "O", "Ga", "Ga", "Ga", "O", "O", "Ta", "Ta", "Ta", "Ta", "Ta", "Ir", "Ir", "Ir", "Ir", "Ir", "Ir", "Ir", "Ir", "Ir", "Ir", "Ir", "Ir", "Ir", "Ir", "Ir", "Ir", "Ir", "Ir", "Ir", "Ta", "Ta", "Ta", "Ta", "Ta", "Ir", "Ir", "Ir", "Ir", "Ir", "Ir", "Ir", "Ir", "Ir", "Ir", "Ir", "Ir", "Ir", "Ir", "Ir", "Ta", "Ta", "Ta", "Ta", "Ta"], "cartesian_positions_angstrom": [[-2.09, 5.76, -16.445], [1.579, 4.601, -16.318], [-4.551, 4.605, -16.329], [-3.275, 8.107, -16.259], [4.062, 5.798, -16.219], [0.368, 7.017, -16.244], [0.382, 1.181, -16.234], [2.891, 8.125, -16.135], [-0.824, 3.471, -16.202], [-0.963, 9.313, -15.738], [-1.638, 7.141, -14.515], [-2.728, 4.395, -14.358], [1.916, 6.131, -14.444], [1.146, 8.775, -14.276], [1.363, 3.268, -14.123], [-4.652, 6.037, -14.146], [-1.591, 1.745, -13.823], [4.566, 4.444, -13.433], [0.86, 5.024, -13.25], [3.338, 6.051, -13.138], [5.766, 5.995, -13.182], [3.002, 3.25, -13.011], [2.957, 8.618, -12.916], [-0.173, 2.784, -12.919], [-0.955, 4.977, -12.871], [-0.041, 9.058, -12.744], [4.501, 4.333, -11.063], [-1.289, 4.468, -11.072], [1.544, 1.608, -10.958], [-1.539, 7.524, -10.946], [1.436, 7.393, -10.918], [-1.546, 1.748, -10.923], [2.912, 8.632, -10.88], [1.562, 9.998, -10.847], [3.011, 2.928, -10.814], [0.006, 8.75, -10.804], [0.052, 2.876, -10.778], [1.521, 4.141, -10.771], [4.542, 5.902, -10.053], [-4.54, 5.824, -10.028], [1.508, 5.798, -10.003], [-1.5, 5.967, -9.955], [-0.014, 0.061, -9.009], [3.048, 5.875, -8.978], [-3.025, 5.859, -8.961], [0.005, 5.889, -8.923], [-3.027, 2.928, -8.903], [-0.027, 8.751, -8.865], [-3.016, 8.714, -8.85], [-0.018, 2.908, -8.847], [1.523, 8.75, -7.879], [1.524, 2.944, -7.852], [-1.538, 2.941, -7.836], [-1.52, 8.756, -7.806], [-0.001, 11.566, -7.061], [3.04, 5.76, -7.046], [-3.042, 5.746, -7.034], [0.003, 5.744, -7.019], [-4.563, 4.545, -6.969], [1.527, 4.545, -6.946], [-1.525, 4.538, -6.926], [4.56, 4.556, -6.928], [1.527, 7.168, -6.863], [-4.561, 7.155, -6.865], [4.553, 7.155, -6.857], [-1.519, 7.152, -6.844], [-3.043, 5.971, -5.022], [0.004, 0.164, -5.026], [0.005, 5.971, -5.021], [3.034, 5.973, -5.022], [-3.038, 8.578, -4.931], [0.0, 2.77, -4.931], [0.0, 8.578, -4.931], [3.038, 8.578, -4.931], [-1.519, 7.369, -4.864], [1.519, 1.561, -4.864], [1.519, 7.369, -4.864], [-1.519, 1.561, -4.864], [-3.038, 4.38, -4.054], [0.0, 10.188, -4.054], [0.0, 4.38, -4.054], [3.038, 4.38, -4.054], [-1.519, 4.423, -3.02], [-4.557, 4.423, -3.02], [1.519, 4.423, -3.02], [4.557, 4.423, -3.02], [-1.519, 7.234, -2.931], [-4.557, 7.234, -2.931], [1.519, 7.234, -2.931], [4.557, 7.234, -2.931], [0.0, 7.276, -1.897], [-3.038, 7.276, -1.897], [3.038, 7.276, -1.897], [0.0, 1.469, -1.897], [-1.519, 4.288, -1.087], [1.519, 10.096, -1.087], [1.519, 4.288, -1.087], [-1.519, 10.096, -1.087], [0.0, 3.079, -1.02], [-3.038, 3.079, -1.02], [3.038, 3.079, -1.02], [0.0, 8.886, -1.02], [0.0, 5.69, -0.913], [-3.038, 5.69, -0.913], [3.038, 5.69, -0.913], [0.0, 11.498, -0.913], [-1.519, 4.504, 0.913], [-4.557, 4.504, 0.913], [1.519, 4.504, 0.913], [4.557, 4.504, 0.913], [-1.519, 7.116, 1.02], [-4.557, 7.116, 1.02], [1.519, 7.116, 1.02], [4.557, 7.116, 1.02], [0.0, 5.907, 1.087], [-3.038, 5.907, 1.087], [3.038, 5.907, 1.087], [0.0, 0.099, 1.087], [-1.519, 2.918, 1.897], [1.519, 8.726, 1.897], [1.519, 2.918, 1.897], [-1.519, 8.726, 1.897], [0.0, 2.961, 2.931], [-3.038, 2.961, 2.931], [3.038, 2.961, 2.931], [0.0, 8.769, 2.931], [0.0, 5.772, 3.02], [-3.038, 5.772, 3.02], [3.038, 5.772, 3.02], [0.0, 11.58, 3.02], [1.519, 5.814, 4.054], [-1.519, 5.814, 4.054], [4.557, 5.814, 4.054], [-4.557, 5.814, 4.054], [0.0, 2.826, 4.864], [3.038, 8.634, 4.864], [-3.038, 8.634, 4.864], [0.0, 8.634, 4.864], [1.519, 1.616, 4.931], [-1.519, 1.616, 4.931], [-1.519, 7.424, 4.931], [1.519, 7.424, 4.931], [1.519, 4.228, 5.053], [-1.517, 4.23, 5.05], [-1.524, 10.038, 5.055], [1.52, 10.042, 5.053], [-0.009, 8.869, 6.86], [-3.026, 3.043, 6.871], [3.024, 3.035, 6.879], [0.009, 3.025, 6.89], [0.016, 5.622, 6.978], [3.048, 5.645, 6.988], [-0.024, 11.472, 7.01], [-3.051, 5.641, 7.011], [-4.579, 4.454, 7.035], [-1.516, 4.432, 7.031], [1.536, 4.424, 7.064], [4.548, 4.438, 7.07], [0.006, 7.257, 7.776], [3.075, 7.259, 7.838], [-3.075, 7.264, 7.859], [-0.008, 1.459, 7.9], [1.524, 7.35, 8.805], [-1.51, 7.308, 8.809], [-4.571, 7.267, 8.956], [-1.524, 1.516, 8.954], [-1.497, 4.282, 8.969], [1.466, 10.152, 8.984], [1.569, 4.277, 9.024], [-1.56, 10.119, 9.039], [-3.045, 4.401, 9.924], [0.022, 4.335, 10.017], [-0.034, 10.046, 10.051], [3.031, 4.365, 10.157], [-1.448, 7.17, 10.698], [1.463, 7.22, 10.694], [0.028, 5.978, 10.816], [-4.563, 7.09, 10.885], [4.455, 7.307, 10.888], [-2.984, 5.978, 10.846], [2.971, 6.075, 10.873], [0.021, 8.47, 11.003], [0.075, 2.756, 11.006], [2.923, 8.712, 11.069], [5.972, 5.834, 11.065], [-2.858, 8.511, 11.111], [-1.277, 4.53, 12.764], [-1.512, 1.69, 12.787], [-4.653, 7.124, 12.801], [-2.897, 3.575, 12.92], [1.91, 4.196, 12.916], [0.11, 3.2, 13.0], [5.65, 5.853, 13.067], [-3.131, 8.425, 13.071], [-0.527, 6.839, 13.868], [2.163, 6.578, 14.285], [-1.179, 5.178, 14.79], [2.394, 4.64, 14.904], [0.757, 7.878, 14.982], [-4.526, 6.552, 15.088], [3.946, 7.466, 15.148], [-3.557, 4.05, 15.134], [-2.04, 7.916, 15.135], [5.175, 4.958, 15.192], [0.258, 3.058, 15.357], [-2.711, 5.882, 16.981], [-0.314, 1.151, 17.043], [2.152, 2.38, 17.1], [-0.315, 7.008, 17.122], [-1.58, 3.528, 17.146], [0.961, 4.76, 17.16], [3.369, 5.842, 17.183], [2.131, 8.132, 17.181], [0.924, 10.497, 17.216], [-1.508, 9.337, 17.306], [0.307, 2.946, 19.115], [5.188, 5.29, 19.202], [-2.139, 7.556, 19.169], [-3.337, 4.133, 19.152], [1.538, 6.439, 19.15], [3.964, 7.611, 19.176], [2.741, 4.095, 19.16], [-4.554, 6.44, 19.125], [0.284, 8.749, 19.148], [-0.909, 5.27, 19.182], [-0.293, 1.226, 21.152], [-1.529, 9.325, 21.17], [-2.726, 5.842, 21.179], [2.128, 8.178, 21.171], [0.915, 4.698, 21.15], [-1.507, 3.54, 21.17], [3.342, 5.855, 21.15], [2.134, 2.366, 21.167], [0.91, 10.502, 21.176], [-0.302, 7.021, 21.183], [0.34, 2.985, 23.164], [5.148, 5.239, 23.125], [-2.103, 7.631, 23.21], [-3.351, 4.108, 23.17], [1.519, 6.427, 23.192], [3.953, 7.614, 23.192], [2.722, 4.104, 23.209], [-4.56, 6.433, 23.225], [0.334, 8.75, 23.241], [-0.911, 5.275, 23.248]]}}, {"contact_face": "(110)", "contact_strains_percent": [5.3, 3.9], "area_angstrom2": 70.6, "formula": "Ga63Ir46O95Ta18", "electron_barrier_eV": 1.11, "hole_barrier_eV": 3.08, "interface_energy_J_per_m2": 2.2, "rough_electron_barriers_at_the_semiconductors_upper_and_lower_faces_from_the_field_in_its_middle_eV": [0.74, 1.48], "k_mesh": [6, 2, 1], "largest_force_eV_per_angstrom": 0.079, "relaxation_settled": true, "thickest_mixed_layer_angstrom": 1.3, "contact_atoms": 64, "contact_atoms_over_3.6_angstrom_from_the_semiconductors": 42, "structure_from_the_learned_potential": {"lattice_angstrom": [[0.0, 5.808, 0.0], [-12.153, 0.0, 0.0], [2.619, 1.493, 39.132]], "species": ["Ir", "Ta", "Ta", "Ir", "Ir", "Ta", "Ir", "Ir", "Ir", "Ir", "Ir", "Ir", "Ir", "Ir", "Ta", "Ta", "Ta", "Ga", "Ga", "O", "O", "O", "O", "O", "O", "O", "O", "Ga", "Ga", "Ga", "Ga", "Ga", "Ga", "O", "O", "O", "O", "O", "O", "O", "O", "Ga", "Ga", "Ga", "Ga", "Ga", "Ga", "Ga", "Ga", "O", "O", "O", "O", "O", "O", "O", "O", "O", "O", "O", "O", "O", "O", "O", "O", "Ga", "Ga", "Ga", "Ga", "Ga", "Ga", "Ga", "Ga", "O", "O", "O", "O", "O", "O", "O", "O", "Ga", "Ga", "Ga", "Ga", "Ga", "Ga", "Ga", "Ga", "O", "O", "O", "O", "O", "O", "O", "O", "O", "O", "O", "O", "O", "O", "O", "O", "Ga", "Ga", "Ga", "Ga", "Ga", "Ga", "Ga", "Ga", "O", "O", "O", "O", "O", "O", "O", "O", "Ga", "Ga", "Ga", "Ga", "Ga", "Ga", "Ga", "Ga", "O", "O", "O", "O", "O", "O", "O", "O", "O", "O", "O", "O", "O", "O", "Ga", "O", "Ga", "O", "Ga", "Ga", "Ga", "Ga", "Ga", "Ga", "O", "O", "O", "O", "O", "O", "O", "O", "Ga", "Ga", "Ga", "Ga", "O", "O", "Ga", "O", "O", "O", "O", "Ga", "Ta", "O", "Ir", "Ga", "Ta", "Ta", "Ir", "Ir", "Ir", "Ir", "Ir", "Ir", "Ir", "Ir", "Ta", "Ir", "Ta", "Ir", "Ta", "Ir", "Ir", "Ir", "Ir", "Ir", "Ir", "Ir", "Ir", "Ir", "Ta", "Ta", "Ta", "Ir", "Ir", "Ir", "Ir", "Ir", "Ir", "Ir", "Ir", "Ir", "Ta", "Ta", "Ta", "Ir", "Ir", "Ir", "Ir", "Ir", "Ir"], "cartesian_positions_angstrom": [[-7.58, 1.248, -15.851], [-11.587, 4.137, -15.803], [-3.567, 4.136, -15.825], [-11.609, 1.262, -15.822], [-3.553, 1.266, -15.809], [-7.589, 4.159, -15.705], [-1.502, 2.64, -14.365], [-1.503, 5.732, -14.358], [-5.564, 2.635, -14.328], [-9.595, 2.631, -14.326], [-5.568, 5.664, -14.327], [-9.598, 5.664, -14.324], [-3.392, 4.202, -13.269], [-11.77, 4.199, -13.253], [-7.575, 1.224, -13.196], [-11.611, 1.246, -13.153], [-3.557, 1.24, -13.142], [-6.016, 4.055, -12.366], [-9.151, 4.049, -12.364], [-7.582, 1.184, -11.374], [-7.586, 4.284, -11.303], [-4.11, 1.383, -11.284], [-11.084, 1.384, -11.286], [-10.678, 4.291, -11.111], [-4.51, 4.291, -11.101], [-1.526, 1.725, -11.002], [-1.523, 4.306, -10.845], [-0.045, 3.028, -10.721], [-3.004, 3.031, -10.709], [-7.592, 5.675, -10.033], [-4.54, 0.036, -10.019], [-10.649, 0.036, -10.025], [-1.519, 0.152, -9.992], [-6.07, 0.044, -9.074], [-9.118, 0.043, -9.08], [-12.14, 0.081, -8.99], [-3.049, 0.081, -8.985], [-9.135, 2.873, -8.946], [-6.054, 2.874, -8.941], [-12.128, 2.908, -8.864], [-3.064, 2.908, -8.855], [-7.595, 2.89, -8.005], [-1.516, 2.951, -7.811], [-10.538, 2.932, -7.848], [-4.653, 2.933, -7.841], [-6.102, 5.742, -7.036], [-9.091, 5.743, -7.038], [-12.131, 5.76, -7.02], [-3.06, 5.759, -7.018], [-7.596, 4.533, -7.069], [-1.517, 4.572, -6.99], [-10.628, 4.559, -6.987], [-4.563, 4.559, -6.981], [-1.517, 1.351, -6.886], [-7.596, 1.32, -6.897], [-10.637, 1.334, -6.872], [-4.554, 1.333, -6.868], [-3.028, 0.158, -5.042], [-0.008, 0.157, -5.043], [-9.111, 0.152, -5.045], [-6.08, 0.152, -5.044], [-3.038, 2.77, -4.931], [0.0, 2.77, -4.931], [-9.115, 2.77, -4.931], [-6.076, 2.77, -4.931], [-1.519, 1.561, -4.864], [-10.634, 1.561, -4.864], [-7.596, 1.561, -4.864], [-4.557, 1.561, -4.864], [-3.038, 4.38, -4.054], [0.0, 4.38, -4.054], [-9.115, 4.38, -4.054], [-6.076, 4.38, -4.054], [-1.519, 4.423, -3.02], [-10.634, 4.423, -3.02], [-7.596, 4.423, -3.02], [-4.557, 4.423, -3.02], [-1.519, 1.426, -2.931], [-10.634, 1.426, -2.931], [-7.596, 1.426, -2.931], [-4.557, 1.426, -2.931], [0.0, 1.469, -1.897], [-9.115, 1.469, -1.897], [-6.076, 1.469, -1.897], [-3.038, 1.469, -1.897], [-1.519, 4.288, -1.087], [-10.634, 4.288, -1.087], [-7.596, 4.288, -1.087], [-4.557, 4.288, -1.087], [0.0, 3.079, -1.02], [-9.115, 3.079, -1.02], [-6.076, 3.079, -1.02], [-3.038, 3.079, -1.02], [0.0, 5.69, -0.913], [-9.115, 5.69, -0.913], [-6.076, 5.69, -0.913], [-3.038, 5.69, -0.913], [-1.519, 4.504, 0.913], [-10.634, 4.504, 0.913], [-7.596, 4.504, 0.913], [-4.557, 4.504, 0.913], [-1.519, 1.308, 1.02], [-10.634, 1.308, 1.02], [-7.596, 1.308, 1.02], [-4.557, 1.308, 1.02], [0.0, 0.099, 1.087], [-9.115, 0.099, 1.087], [-6.076, 0.099, 1.087], [-3.038, 0.099, 1.087], [-1.519, 2.918, 1.897], [-10.634, 2.918, 1.897], [-7.596, 2.918, 1.897], [-4.557, 2.918, 1.897], [0.0, 2.961, 2.931], [-9.115, 2.961, 2.931], [-6.076, 2.961, 2.931], [-3.038, 2.961, 2.931], [0.0, 5.772, 3.02], [-9.115, 5.772, 3.02], [-6.076, 5.772, 3.02], [-3.038, 5.772, 3.02], [-10.634, 0.006, 4.054], [-7.596, 0.006, 4.054], [-4.557, 0.006, 4.054], [-1.519, 0.006, 4.054], [0.0, 2.826, 4.864], [-9.115, 2.826, 4.864], [-6.076, 2.826, 4.864], [-3.038, 2.826, 4.864], [-10.634, 1.616, 4.931], [-7.596, 1.616, 4.931], [-4.557, 1.616, 4.931], [-1.519, 1.616, 4.931], [-10.64, 4.238, 5.097], [-7.641, 4.238, 5.061], [-4.556, 4.233, 5.032], [-1.475, 4.233, 5.053], [-6.117, 3.089, 6.831], [-2.998, 3.061, 6.863], [-2.995, 5.669, 6.912], [-9.131, 3.018, 6.956], [-12.142, 3.023, 6.953], [-6.14, 5.681, 6.984], [-4.569, 4.523, 6.943], [-9.132, 5.657, 7.069], [-1.497, 4.454, 7.012], [-12.117, 5.658, 7.112], [-7.619, 4.444, 7.051], [-10.614, 4.42, 7.103], [-6.063, 1.53, 7.819], [-3.096, 1.46, 7.819], [-9.148, 1.438, 7.966], [-0.025, 1.47, 7.974], [-4.583, 1.431, 8.807], [-4.581, 4.326, 8.823], [-7.572, 1.514, 8.955], [-1.492, 4.35, 8.965], [-1.602, 1.427, 9.007], [-7.547, 4.301, 9.052], [-10.66, 1.5, 9.082], [-10.55, 4.295, 9.111], [-3.086, 4.272, 9.816], [-5.998, 4.851, 9.818], [-12.128, 4.435, 9.998], [-9.022, 4.05, 10.192], [-3.089, 2.716, 10.777], [-8.95, 0.061, 10.869], [-7.552, 1.554, 10.868], [-5.977, 0.53, 10.957], [-0.208, 2.829, 10.957], [-0.118, 0.218, 10.984], [-3.135, 5.677, 11.047], [-10.775, 1.645, 11.039], [-1.805, 1.296, 11.092], [-5.362, 4.0, 11.431], [-8.981, 2.813, 12.392], [-4.305, 2.74, 12.368], [-4.936, 5.629, 12.602], [-9.038, 5.462, 12.77], [-1.05, 3.038, 12.93], [-2.968, 1.231, 13.853], [-7.023, 1.3, 13.865], [-10.91, 1.328, 13.864], [-10.982, 4.192, 13.898], [-7.004, 4.209, 13.906], [-2.987, 4.286, 13.945], [-5.008, 5.698, 15.231], [-9.062, 2.758, 15.173], [-0.885, 5.664, 15.206], [-4.957, 2.748, 15.232], [-9.002, 5.69, 15.359], [-0.863, 2.567, 15.377], [-6.975, 4.212, 16.605], [-11.031, 4.195, 16.597], [-2.962, 4.205, 16.6], [-6.986, 1.309, 16.606], [-10.998, 1.267, 16.615], [-2.963, 1.292, 16.608], [-9.005, 2.75, 17.953], [-0.92, 2.765, 18.004], [-4.958, 2.748, 17.917], [-8.987, 5.622, 18.015], [-0.913, 5.641, 17.887], [-4.986, 5.638, 17.974], [-6.98, 1.306, 19.316], [-11.04, 1.3, 19.322], [-2.944, 1.294, 19.317], [-6.976, 4.19, 19.317], [-11.043, 4.192, 19.319], [-2.942, 4.205, 19.311], [-9.01, 5.654, 20.657], [-0.91, 5.654, 20.628], [-4.962, 5.648, 20.716], [-9.028, 2.743, 20.633], [-0.915, 2.737, 20.665], [-4.946, 2.741, 20.637], [-6.963, 4.227, 22.042], [-11.038, 4.208, 22.049], [-2.96, 4.229, 22.039], [-6.966, 1.264, 22.041], [-11.037, 1.282, 22.054], [-2.954, 1.26, 22.039]]}, "structure_relaxed_in_r2scan": {"lattice_angstrom": [[0.0, 5.808, 0.0], [-12.153, 0.0, 0.0], [2.708, 1.462, 39.044]], "species": ["Ir", "Ta", "Ta", "Ir", "Ir", "Ta", "Ir", "Ir", "Ir", "Ir", "Ir", "Ir", "Ir", "Ir", "Ta", "Ta", "Ta", "Ga", "Ga", "O", "O", "O", "O", "O", "O", "O", "O", "Ga", "Ga", "Ga", "Ga", "Ga", "Ga", "O", "O", "O", "O", "O", "O", "O", "O", "Ga", "Ga", "Ga", "Ga", "Ga", "Ga", "Ga", "Ga", "O", "O", "O", "O", "O", "O", "O", "O", "O", "O", "O", "O", "O", "O", "O", "O", "Ga", "Ga", "Ga", "Ga", "Ga", "Ga", "Ga", "Ga", "O", "O", "O", "O", "O", "O", "O", "O", "Ga", "Ga", "Ga", "Ga", "Ga", "Ga", "Ga", "Ga", "O", "O", "O", "O", "O", "O", "O", "O", "O", "O", "O", "O", "O", "O", "O", "O", "Ga", "Ga", "Ga", "Ga", "Ga", "Ga", "Ga", "Ga", "O", "O", "O", "O", "O", "O", "O", "O", "Ga", "Ga", "Ga", "Ga", "Ga", "Ga", "Ga", "Ga", "O", "O", "O", "O", "O", "O", "O", "O", "O", "O", "O", "O", "O", "O", "Ga", "O", "Ga", "O", "Ga", "Ga", "Ga", "Ga", "Ga", "Ga", "O", "O", "O", "O", "O", "O", "O", "O", "Ga", "Ga", "Ga", "Ga", "O", "O", "Ga", "O", "O", "O", "O", "Ga", "Ta", "O", "Ir", "Ga", "Ta", "Ta", "Ir", "Ir", "Ir", "Ir", "Ir", "Ir", "Ir", "Ir", "Ta", "Ir", "Ta", "Ir", "Ta", "Ir", "Ir", "Ir", "Ir", "Ir", "Ir", "Ir", "Ir", "Ir", "Ta", "Ta", "Ta", "Ir", "Ir", "Ir", "Ir", "Ir", "Ir", "Ir", "Ir", "Ir", "Ta", "Ta", "Ta", "Ir", "Ir", "Ir", "Ir", "Ir", "Ir"], "cartesian_positions_angstrom": [[-7.589, 1.279, -15.778], [-11.574, 4.169, -15.785], [-3.598, 4.167, -15.807], [-11.623, 1.291, -15.82], [-3.552, 1.292, -15.811], [-7.59, 4.195, -15.733], [-1.51, 2.602, -14.348], [-1.511, 5.823, -14.351], [-5.528, 2.658, -14.308], [-9.645, 2.657, -14.308], [-5.521, 5.708, -14.297], [-9.651, 5.708, -14.295], [-3.33, 4.23, -13.283], [-11.846, 4.23, -13.273], [-7.585, 1.256, -13.166], [-11.586, 1.282, -13.123], [-3.591, 1.282, -13.115], [-6.005, 4.095, -12.371], [-9.175, 4.093, -12.37], [-7.587, 1.241, -11.342], [-7.59, 4.328, -11.328], [-4.105, 1.399, -11.243], [-11.086, 1.396, -11.246], [-10.705, 4.288, -11.112], [-4.48, 4.291, -11.112], [-1.521, 1.728, -10.95], [-1.518, 4.294, -10.839], [-0.035, 3.017, -10.693], [-3.002, 3.021, -10.689], [-7.593, 5.714, -10.042], [-4.533, 0.025, -10.017], [-10.655, 0.024, -10.019], [-1.518, 0.136, -9.984], [-6.068, 0.033, -9.067], [-9.12, 0.034, -9.07], [-12.141, 0.072, -8.969], [-3.046, 0.071, -8.968], [-9.134, 2.87, -8.927], [-6.054, 2.87, -8.926], [-12.123, 2.919, -8.835], [-3.066, 2.92, -8.832], [-7.595, 2.901, -7.999], [-1.518, 2.953, -7.805], [-10.536, 2.936, -7.834], [-4.653, 2.936, -7.831], [-6.099, 5.746, -7.04], [-9.09, 5.746, -7.041], [-12.132, 5.757, -7.017], [-3.057, 5.757, -7.016], [-7.595, 4.535, -7.047], [-1.518, 4.568, -6.965], [-10.624, 4.559, -6.964], [-4.565, 4.559, -6.961], [-1.518, 1.349, -6.873], [-7.595, 1.321, -6.889], [-10.635, 1.332, -6.859], [-4.554, 1.332, -6.858], [-3.03, 0.164, -5.027], [-0.007, 0.164, -5.027], [-9.11, 0.159, -5.029], [-6.081, 0.159, -5.029], [-3.038, 2.77, -4.931], [0.0, 2.77, -4.931], [-9.115, 2.77, -4.931], [-6.076, 2.77, -4.931], [-1.519, 1.561, -4.864], [-10.634, 1.561, -4.864], [-7.596, 1.561, -4.864], [-4.557, 1.561, -4.864], [-3.038, 4.38, -4.054], [0.0, 4.38, -4.054], [-9.115, 4.38, -4.054], [-6.076, 4.38, -4.054], [-1.519, 4.423, -3.02], [-10.634, 4.423, -3.02], [-7.596, 4.423, -3.02], [-4.557, 4.423, -3.02], [-1.519, 1.426, -2.931], [-10.634, 1.426, -2.931], [-7.596, 1.426, -2.931], [-4.557, 1.426, -2.931], [0.0, 1.469, -1.897], [-9.115, 1.469, -1.897], [-6.076, 1.469, -1.897], [-3.038, 1.469, -1.897], [-1.519, 4.288, -1.087], [-10.634, 4.288, -1.087], [-7.596, 4.288, -1.087], [-4.557, 4.288, -1.087], [0.0, 3.079, -1.02], [-9.115, 3.079, -1.02], [-6.076, 3.079, -1.02], [-3.038, 3.079, -1.02], [0.0, 5.69, -0.913], [-9.115, 5.69, -0.913], [-6.076, 5.69, -0.913], [-3.038, 5.69, -0.913], [-1.519, 4.504, 0.913], [-10.634, 4.504, 0.913], [-7.596, 4.504, 0.913], [-4.557, 4.504, 0.913], [-1.519, 1.308, 1.02], [-10.634, 1.308, 1.02], [-7.596, 1.308, 1.02], [-4.557, 1.308, 1.02], [0.0, 0.099, 1.087], [-9.115, 0.099, 1.087], [-6.076, 0.099, 1.087], [-3.038, 0.099, 1.087], [-1.519, 2.918, 1.897], [-10.634, 2.918, 1.897], [-7.596, 2.918, 1.897], [-4.557, 2.918, 1.897], [0.0, 2.961, 2.931], [-9.115, 2.961, 2.931], [-6.076, 2.961, 2.931], [-3.038, 2.961, 2.931], [0.0, 5.772, 3.02], [-9.115, 5.772, 3.02], [-6.076, 5.772, 3.02], [-3.038, 5.772, 3.02], [-10.634, 0.006, 4.054], [-7.596, 0.006, 4.054], [-4.557, 0.006, 4.054], [-1.519, 0.006, 4.054], [0.0, 2.826, 4.864], [-9.115, 2.826, 4.864], [-6.076, 2.826, 4.864], [-3.038, 2.826, 4.864], [-10.634, 1.616, 4.931], [-7.596, 1.616, 4.931], [-4.557, 1.616, 4.931], [-1.519, 1.616, 4.931], [-10.648, 4.233, 5.078], [-7.649, 4.232, 5.045], [-4.562, 4.227, 5.018], [-1.485, 4.229, 5.037], [-6.125, 3.082, 6.821], [-3.013, 3.066, 6.848], [-3.022, 5.663, 6.911], [-9.147, 3.016, 6.934], [-12.156, 3.022, 6.932], [-6.15, 5.675, 6.947], [-4.59, 4.506, 6.954], [-9.146, 5.646, 7.06], [-1.514, 4.456, 7.005], [-12.136, 5.659, 7.087], [-7.626, 4.437, 7.058], [-10.633, 4.417, 7.102], [-6.082, 1.507, 7.813], [-3.113, 1.461, 7.818], [-9.178, 1.433, 7.956], [-0.052, 1.466, 7.975], [-4.598, 1.489, 8.79], [-4.622, 4.35, 8.843], [-7.598, 1.512, 8.914], [-1.51, 4.344, 8.945], [-1.627, 1.431, 8.982], [-7.569, 4.274, 9.045], [-10.687, 1.493, 9.067], [-10.582, 4.285, 9.09], [-3.103, 4.282, 9.801], [-6.041, 4.74, 9.906], [-12.154, 4.429, 9.994], [-9.058, 4.033, 10.188], [-3.093, 2.755, 10.803], [-8.963, 0.05, 10.822], [-7.572, 1.556, 10.828], [-6.006, 0.513, 10.912], [-0.23, 2.826, 10.963], [-0.177, 0.204, 10.973], [-3.196, 5.692, 11.008], [-10.778, 1.647, 11.052], [-1.831, 1.299, 11.096], [-5.412, 4.015, 11.565], [-8.965, 2.816, 12.388], [-4.238, 2.793, 12.438], [-4.878, 5.774, 12.546], [-9.003, 5.506, 12.727], [-1.083, 3.039, 12.909], [-2.842, 1.163, 13.835], [-6.932, 1.283, 13.834], [-10.872, 1.321, 13.865], [-10.9, 4.174, 13.91], [-6.975, 4.12, 13.844], [-2.891, 4.356, 13.924], [-4.922, 5.706, 15.17], [-9.011, 2.757, 15.11], [-0.772, 5.651, 15.212], [-4.899, 2.723, 15.223], [-8.911, 5.66, 15.32], [-0.729, 2.59, 15.348], [-6.862, 4.214, 16.541], [-10.947, 4.182, 16.593], [-2.867, 4.16, 16.548], [-6.907, 1.304, 16.564], [-10.913, 1.266, 16.597], [-2.879, 1.327, 16.568], [-8.918, 2.741, 17.913], [-0.834, 2.762, 17.96], [-4.877, 2.742, 17.894], [-8.903, 5.616, 17.958], [-0.846, 5.641, 17.838], [-4.892, 5.645, 17.9], [-6.892, 1.305, 19.264], [-10.949, 1.293, 19.283], [-2.861, 1.291, 19.265], [-6.899, 4.182, 19.26], [-10.968, 4.19, 19.282], [-2.87, 4.204, 19.258], [-8.92, 5.647, 20.598], [-0.837, 5.653, 20.568], [-4.879, 5.647, 20.633], [-8.947, 2.744, 20.572], [-0.821, 2.73, 20.605], [-4.868, 2.74, 20.596], [-6.872, 4.238, 21.982], [-10.955, 4.248, 21.991], [-2.89, 4.232, 21.978], [-6.878, 1.25, 21.982], [-10.956, 1.239, 21.991], [-2.881, 1.253, 21.979]]}}], "notes_on_the_results": {"notes": ["in cells 1, 2 and 3 one or more of the contact's atoms have at least four O neighbours, as in their oxide, which the mixed layer's thickness can miss; the barrier is that of this reacted interface", "at electron barriers under 0.31 eV the Fermi level is inside r²SCAN's own conduction band, whose electrons may hold the barrier up", "the search could add or remove atoms at the chemical potentials given, as if from a reservoir, and the interface energy includes what that gained; had the two crystals been their only source, with pure elements left over, the same cells would give 2.85 J/m², or less if those elements reacted in turn", "the valence edge is the highest level on the k-mesh, without spin–orbit coupling, so the gap and the hole barrier may be a little over this method's converged values"]}, "run_times": ["structure search with the learned potential PET-MAD, 3 runs (184 to 245 atoms): 542 to 1,178 s each on 16 vCPUs (AMD EPYC, Intel Xeon).", "r²SCAN relaxation, 3 runs (184 to 245 atoms): 568 to 755 s each on 16 vCPUs (Intel Xeon).", "r²SCAN single point (184 atoms): 2,307 s on 16 vCPUs (Intel Xeon).", "r²SCAN single point (245 atoms): 434 s on 60 vCPUs (Intel Xeon).", "r²SCAN single point (222 atoms): 405 s on 16 vCPUs (Intel Xeon)."]}